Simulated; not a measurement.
{"formula": "Ba5Ti2N6", "space_group": "P-1", "property": "dielectric response", "method": {"name": "r²SCAN perturbation theory, at 0 K", "program": "dft"}, "notes": ["The indices and the reflectance, at normal incidence, hold well below the gap and above the vibrations, and the polarisability is by Clausius and Mossotti's relation. A single permittivity is a mean over directions, and the single index and the reflectance follow from the mean electronic permittivity. The principal indices are listed lowest first, and the birefringence is their spread.", "Tensors have x along a and y in the plane of a and b, and a Born tensor is that of the atom at its site's listed position, with a row for each direction of the field. An element's sites are numbered in the structure's order.", "The listed frequencies are harmonic, at Γ and transverse, with each degenerate set given once. Stability away from Γ wasn't calculated.", "The remaining notes are on the crystal's structure and ground state.", "The gap in r²SCAN is typically 20 to 30% too narrow, by our tests."], "caution": "Some of these results are doubtful; see the notes after them.", "values": {"static_permittivity": 21.9, "electronic_permittivity": 6.54, "ionic_permittivity": 15.3, "refractive_index": 2.56, "principal_refractive_indices": [2.519, 2.538, 2.615], "birefringence": 0.096, "reflectance_below_the_gap": 0.192, "electronic_polarisability_Å3_per_formula_unit": 40.5, "static_permittivity_tensor": [[23.2, 0.1, 0.2], [0.1, 22.0, 0.3], [0.2, 0.3, 20.4]], "electronic_permittivity_tensor": [[6.5, 0.14, -0.15], [0.14, 6.64, -0.14], [-0.15, -0.14, 6.49]], "born_charges_e": [{"site": "Ba1", "mean": 2.87, "tensor": [[3.22, -0.13, 0.43], [-0.01, 2.34, 0.34], [0.27, 0.29, 3.06]]}, {"site": "Ba2", "mean": 2.56, "tensor": [[2.82, 0.24, 0.38], [0.15, 2.2, -0.02], [0.22, -0.07, 2.65]]}, {"site": "Ba3", "mean": 2.59, "tensor": [[2.79, 0.46, -0.5], [0.22, 2.54, -0.15], [-0.4, -0.08, 2.45]]}, {"site": "Ba4", "mean": 2.62, "tensor": [[2.55, 0.27, -0.1], [0.23, 3.01, 0.08], [-0.05, 0.09, 2.31]]}, {"site": "Ba5", "mean": 2.61, "tensor": [[2.13, -0.14, 0.01], [-0.03, 3.3, -0.44], [-0.03, -0.33, 2.41]]}, {"site": "Ti1", "mean": 3.19, "tensor": [[2.89, -0.26, 0.29], [-0.07, 3.28, -0.5], [0.06, -0.56, 3.4]]}, {"site": "Ti2", "mean": 3.16, "tensor": [[2.99, 0.17, -0.4], [0.12, 3.22, 0.01], [-0.18, -0.07, 3.27]]}, {"site": "N1", "mean": -3.45, "tensor": [[-4.79, -0.52, 1.0], [-0.31, -2.69, 0.2], [1.06, 0.26, -2.88]]}, {"site": "N2", "mean": -3.38, "tensor": [[-3.23, 0.17, -1.08], [0.08, -2.91, 0.81], [-0.98, 0.73, -4.01]]}, {"site": "N3", "mean": -3.2, "tensor": [[-3.79, -0.91, -0.22], [-1.15, -3.4, -0.11], [-0.14, -0.02, -2.4]]}, {"site": "N4", "mean": -3.29, "tensor": [[-2.73, -0.34, -0.68], [-0.56, -3.86, -0.89], [-0.7, -0.8, -3.28]]}, {"site": "N5", "mean": -3.14, "tensor": [[-2.12, -0.03, 0.87], [-0.02, -2.28, 0.79], [0.71, 0.79, -5.02]]}, {"site": "N6", "mean": -3.14, "tensor": [[-2.73, 1.01, 0.02], [1.35, -4.75, -0.13], [0.15, -0.23, -1.95]]}], "infrared_active_frequencies_cm-1": [52, 60, 65, 72, 77, 87, 91, 93, 110, 115, 124, 127, 140, 147, 162, 184, 201, 220, 230, 254, 265, 276, 302, 325, 337, 357, 376, 415, 429, 460, 565, 594, 605, 625, 749, 758], "permittivity_that_each_adds": [0.68, 0.29, 0.25, 0.51, 0.06, 0.29, 0.23, 0.36, 0.24, 0.49, 0.63, 0.37, 0.68, 2.79, 2.49, 1.02, 0.43, 0.12, 0.17, 0.16, 0.07, 0.15, 0.04, 0.09, 0.09, 0.05, 0.19, 0.09, 0.07, 0.14, 0.6, 0.61, 0.38, 0.47, 0.01, 0.02], "other_optical_frequencies_cm-1": [52, 55, 68, 71, 75, 78, 85, 90, 96, 98, 105, 111, 117, 124, 132, 147, 153, 165, 180, 193, 202, 238, 248, 279, 288, 298, 331, 340, 351, 380, 389, 435, 484, 580, 592, 596, 627, 719, 779], "highest_polar_longitudinal_frequency_cm-1": 765}, "structure": {"cell": {"a": 6.546, "b": 9.455, "c": 9.835, "alpha": 106.36, "beta": 101.71, "gamma": 108.93}, "sites": [["Ba", "2i", 0.0369, 0.224, 0.047], ["Ba", "2i", 0.1588, 0.3626, 0.446], ["Ba", "2i", 0.1934, 0.4834, 0.8593], ["Ba", "2i", 0.2071, 0.9464, 0.3973], ["Ba", "2i", 0.4248, 0.0906, 0.8753], ["Ti", "2i", 0.4452, 0.6529, 0.3081], ["Ti", "2i", 0.469, 0.7426, 0.7081], ["N", "2i", 0.2331, 0.7453, 0.795], ["N", "2i", 0.2432, 0.6623, 0.1491], ["N", "2i", 0.2548, 0.1986, 0.6659], ["N", "2i", 0.2632, 0.0665, 0.1767], ["N", "2i", 0.3746, 0.7175, 0.4964], ["N", "2i", 0.4557, 0.4369, 0.2734]], "relaxed_in": "r²SCAN", "starting_structure": "a calculated one from the Materials Project"}, "ground_state": {"method": "r²SCAN", "program": "dft", "energy_above_hull_meV_per_atom": 0, "magnetic_order": "none"}, "notes_on_the_results": {"notes": ["The k-mesh may be coarse for the vibrations. It wasn't refined further, since a small error in their forces would change the static permittivity by under 4%.", "Of the 15.3 that the ions add to the mean permittivity, 2.79 comes from the vibration at 147 cm⁻¹ (kinetic energy 40% N, 34% Ba and 26% Ti) and 2.49 from that at 162 cm⁻¹ (38% N, 33% Ba and 30% Ti). The lowest vibration that adds 0.1 or more is at 52 cm⁻¹ (85% Ba and 11% N), and adds 0.68. The polar vibrations' mean frequency, weighted by what each adds and taken over inverse squares, is 121 cm⁻¹.", "The lowest optical vibration's kinetic energy is 86% Ba and 10% N, and the highest one's 99% N.", "The structure's symmetry forbids piezoelectricity."], "on_the_method": {"known_error": "In our tests against measurements, in r²SCAN, electronic permittivities over 5, in transition metals' compounds, were typically 16% too high (12 crystals), and static ones from 20 to 40 were 16% off (20, mostly measured at room temperature)."}}, "run_times": {"this_property": ["r²SCAN DFPT Γ-point phonons, permittivity and Born charges with their ground state (26 atoms, 36 k-points, further k-points of its own for the field's response): 2.3 min on 16 vCPUs (AMD EPYC)."]}}